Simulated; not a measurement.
{"series": "Permittivity and gap: perovskite BaSnO₃, as a (001) film under biaxial strain", "what_changes": "the strain", "about": "These values are gathered from the members' own records, and the series may have further members that aren't given here. A pair of members is compared in the methods that have both. The methods disagree on it if two put it in opposite orders, each by more than any stated margin, and it's otherwise too close to tell if one is within that margin. Signs are counted likewise. A percentage is null where the mean size is within the margin. Agreement between methods doesn't show that they're right.", "quantities": [{"quantity": "1000 over the static permittivity normal to the film", "methods_and_checks": ["DFT in VASP at 0 K, in small ordered cells, from structures that the learned potential PET-MAD proposed. Each functional has its own relaxations. A ferroelectric cell's permittivity is that of one frozen domain. So a dopant or strain that makes it more polar can lower it here, and yet raise it at room temperature, by bringing the Curie point nearer. No such permittivity has a check against measurements. Of the checks against measurements that bear on such cells, r²SCAN+rVV10 passed 2 and missed 1, as the members' records say."], "members": [{"member": "−3%", "r²SCAN+rVV10": 46.1, "PBEsol": 42.6, "LDA": 45.5}, {"member": "−2%", "r²SCAN+rVV10": 48.6, "PBEsol": 45.4, "LDA": 48.2}, {"member": "−1%", "note": "Its own record lists a doubt.", "r²SCAN+rVV10": 51.7, "PBEsol": 46.8, "LDA": 49.4}, {"member": "0%", "note": "Its own record lists a doubt.", "r²SCAN+rVV10": 54.5, "PBEsol": 46.2, "LDA": 48.8}, {"member": "+1%", "note": "Its own record lists a doubt.", "r²SCAN+rVV10": 56.5, "PBEsol": 49.1, "LDA": 51.8}, {"member": "+2%", "note": "Its own record lists a doubt.", "r²SCAN+rVV10": 57.7, "PBEsol": 50.8, "LDA": 53.8}, {"member": "+3%", "note": "Its own record lists a doubt.", "r²SCAN+rVV10": 58.3, "PBEsol": 51.6, "LDA": 55.1}], "agreement": {"margin": 0.6, "all methods": {"on_each_member's_sign": {"agree": 7, "disagree": 0}, "on_each_pair's_order": {"agree": 18, "disagree": 0, "too_close_to_tell": 3}}, "PBEsol against r²SCAN+rVV10": {"on_each_member's_sign": {"agree": 7, "disagree": 0}, "on_each_pair's_order": {"agree": 19, "disagree": 0, "too_close_to_tell": 2}, "mean_difference": -5.84, "mean_absolute_difference_as_percent_of_the_mean_size": 11.0, "mean_absolute_difference_in_changes_between_members_as_percent_of_their_mean_size": 42.1}, "LDA against r²SCAN+rVV10": {"on_each_member's_sign": {"agree": 7, "disagree": 0}, "on_each_pair's_order": {"agree": 18, "disagree": 0, "too_close_to_tell": 3}, "mean_difference": -2.97, "mean_absolute_difference_as_percent_of_the_mean_size": 5.6, "mean_absolute_difference_in_changes_between_members_as_percent_of_their_mean_size": 43.1}}}, {"quantity": "1000 over the mean static permittivity", "methods_and_checks": ["DFT in VASP at 0 K, in small ordered cells, from structures that the learned potential PET-MAD proposed. Each functional has its own relaxations. A ferroelectric cell's permittivity is that of one frozen domain. So a dopant or strain that makes it more polar can lower it here, and yet raise it at room temperature, by bringing the Curie point nearer. No such permittivity has a check against measurements. Of the checks against measurements that bear on such cells, r²SCAN+rVV10 passed 2 and missed 1, as the members' records say."], "members": [{"member": "−3%", "r²SCAN+rVV10": 59.7, "PBEsol": 54.9, "LDA": 58.1}, {"member": "−2%", "r²SCAN+rVV10": 57.8, "PBEsol": 53.4, "LDA": 56.4}, {"member": "−1%", "note": "Its own record lists a doubt.", "r²SCAN+rVV10": 56.4, "PBEsol": 50.4, "LDA": 53.2}, {"member": "0%", "note": "Its own record lists a doubt.", "r²SCAN+rVV10": 54.6, "PBEsol": 46.5, "LDA": 49.0}, {"member": "+1%", "note": "Its own record lists a doubt.", "r²SCAN+rVV10": 51.5, "PBEsol": 45.0, "LDA": 47.6}, {"member": "+2%", "note": "Its own record lists a doubt.", "r²SCAN+rVV10": 47.4, "PBEsol": 42.6, "LDA": 45.4}, {"member": "+3%", "note": "Its own record lists a doubt.", "r²SCAN+rVV10": 42.1, "PBEsol": 39.5, "LDA": 42.7}], "agreement": {"margin": 0.6, "all methods": {"on_each_member's_sign": {"agree": 7, "disagree": 0}, "on_each_pair's_order": {"agree": 21, "disagree": 0}}, "PBEsol against r²SCAN+rVV10": {"on_each_member's_sign": {"agree": 7, "disagree": 0}, "on_each_pair's_order": {"agree": 21, "disagree": 0}, "mean_difference": -5.31, "mean_absolute_difference_as_percent_of_the_mean_size": 10.1, "mean_absolute_difference_in_changes_between_members_as_percent_of_their_mean_size": 27.9}, "LDA against r²SCAN+rVV10": {"on_each_member's_sign": {"agree": 7, "disagree": 0}, "on_each_pair's_order": {"agree": 21, "disagree": 0}, "mean_difference": -2.44, "mean_absolute_difference_as_percent_of_the_mean_size": 5.0, "mean_absolute_difference_in_changes_between_members_as_percent_of_their_mean_size": 32.1}}}, {"quantity": "the permittivity between fields of ±1 MV/cm normal to the film", "methods_and_checks": ["DFT in VASP at 0 K, in small ordered cells, from structures that the learned potential PET-MAD proposed. Each functional has its own relaxations. For such cells it has no check against measurements."], "members": [{"member": "−3%", "r²SCAN+rVV10": 21.7, "PBEsol": 23.5, "LDA": 22.0}, {"member": "−2%", "r²SCAN+rVV10": 20.6, "PBEsol": 22.0, "LDA": 20.8}, {"member": "−1%", "note": "Its own record lists a doubt.", "r²SCAN+rVV10": 19.3, "PBEsol": 21.3, "LDA": 20.2}, {"member": "0%", "note": "Its own record lists a doubt.", "r²SCAN+rVV10": 18.3, "PBEsol": 21.6, "LDA": 20.5}, {"member": "+1%", "note": "Its own record lists a doubt.", "r²SCAN+rVV10": 17.7, "PBEsol": 20.4, "LDA": 19.3}, {"member": "+2%", "note": "Its own record lists a doubt.", "r²SCAN+rVV10": 17.4, "PBEsol": 19.7, "LDA": 18.6}, {"member": "+3%", "note": "Its own record lists a doubt.", "r²SCAN+rVV10": 17.1, "PBEsol": 19.4, "LDA": 18.2}], "agreement": {"margin": 0.7, "all methods": {"on_each_member's_sign": {"agree": 7, "disagree": 0}, "on_each_pair's_order": {"agree": 14, "disagree": 0, "too_close_to_tell": 7}}, "PBEsol against r²SCAN+rVV10": {"on_each_member's_sign": {"agree": 7, "disagree": 0}, "on_each_pair's_order": {"agree": 14, "disagree": 0, "too_close_to_tell": 7}, "mean_difference": 2.26, "mean_absolute_difference_as_percent_of_the_mean_size": 12.0, "mean_absolute_difference_in_changes_between_members_as_percent_of_their_mean_size": 35.8}, "LDA against r²SCAN+rVV10": {"on_each_member's_sign": {"agree": 7, "disagree": 0}, "on_each_pair's_order": {"agree": 14, "disagree": 0, "too_close_to_tell": 7}, "mean_difference": 1.07, "mean_absolute_difference_as_percent_of_the_mean_size": 5.7, "mean_absolute_difference_in_changes_between_members_as_percent_of_their_mean_size": 40.8}}}, {"quantity": "the gap, in eV", "methods_and_checks": ["DFT in VASP at 0 K, in small ordered cells, from structures that the learned potential PET-MAD proposed. Each functional has its own relaxations, but for the hybrids and any G₀W₀, which are on the r²SCAN+rVV10 structures. Of the checks against measurements that bear on such cells, HSE06 passed 1 and missed none, as the members' records say."], "members": [{"member": "−3%", "r²SCAN+rVV10": 2.2, "PBEsol": 1.5, "LDA": 1.77, "HSE06": 3.2, "dielectric-dependent hybrid": 3.56}, {"member": "−2%", "r²SCAN+rVV10": 2.01, "PBEsol": 1.33, "LDA": 1.61, "HSE06": 3.03, "dielectric-dependent hybrid": 3.37}, {"member": "−1%", "note": "Its own record lists a doubt.", "r²SCAN+rVV10": 1.79, "PBEsol": 1.16, "LDA": 1.43, "HSE06": 2.81, "dielectric-dependent hybrid": 3.12, "G₀W₀": 2.92}, {"member": "0%", "note": "Its own record lists a doubt.", "r²SCAN+rVV10": 1.62, "PBEsol": 0.96, "LDA": 1.21, "HSE06": 2.63, "dielectric-dependent hybrid": 2.9, "G₀W₀": 2.7}, {"member": "+1%", "note": "Its own record lists a doubt.", "r²SCAN+rVV10": 1.44, "PBEsol": 0.88, "LDA": 1.11, "HSE06": 2.44, "dielectric-dependent hybrid": 2.66, "G₀W₀": 2.45}, {"member": "+2%", "note": "Its own record lists a doubt.", "r²SCAN+rVV10": 1.25, "PBEsol": 0.81, "LDA": 1.03, "HSE06": 2.25, "dielectric-dependent hybrid": 2.43}, {"member": "+3%", "note": "Its own record lists a doubt.", "r²SCAN+rVV10": 1.11, "PBEsol": 0.76, "LDA": 0.96, "HSE06": 2.09, "dielectric-dependent hybrid": 2.21}], "agreement": {"margin": 0.02, "all methods": {"on_each_member's_sign": {"agree": 7, "disagree": 0}, "on_each_pair's_order": {"agree": 21, "disagree": 0}}, "PBEsol against r²SCAN+rVV10": {"on_each_member's_sign": {"agree": 7, "disagree": 0}, "on_each_pair's_order": {"agree": 21, "disagree": 0}, "mean_difference": -0.574, "mean_absolute_difference_as_percent_of_the_mean_size": 35.2, "mean_absolute_difference_in_changes_between_members_as_percent_of_their_mean_size": 31.7}, "LDA against r²SCAN+rVV10": {"on_each_member's_sign": {"agree": 7, "disagree": 0}, "on_each_pair's_order": {"agree": 21, "disagree": 0}, "mean_difference": -0.329, "mean_absolute_difference_as_percent_of_the_mean_size": 20.1, "mean_absolute_difference_in_changes_between_members_as_percent_of_their_mean_size": 25.1}, "HSE06 against r²SCAN+rVV10": {"on_each_member's_sign": {"agree": 7, "disagree": 0}, "on_each_pair's_order": {"agree": 21, "disagree": 0}, "mean_difference": 1.0, "mean_absolute_difference_as_percent_of_the_mean_size": 61.6, "mean_absolute_difference_in_changes_between_members_as_percent_of_their_mean_size": 3.3}, "dielectric-dependent hybrid against r²SCAN+rVV10": {"on_each_member's_sign": {"agree": 7, "disagree": 0}, "on_each_pair's_order": {"agree": 21, "disagree": 0}, "mean_difference": 1.26, "mean_absolute_difference_as_percent_of_the_mean_size": 77.3, "mean_absolute_difference_in_changes_between_members_as_percent_of_their_mean_size": 24.3}, "G₀W₀ against r²SCAN+rVV10": {"on_each_member's_sign": {"agree": 3, "disagree": 0}, "on_each_pair's_order": {"agree": 3, "disagree": 0}, "mean_difference": 1.07, "mean_absolute_difference_as_percent_of_the_mean_size": 66.4, "mean_absolute_difference_in_changes_between_members_as_percent_of_their_mean_size": 34.3}}}]}